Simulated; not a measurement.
{"step": "CH3NCH* + O* → CH3NC* + OH*", "face": "Ru(0001)", "about": "Part of a network of reactions for the thermal atomic layer deposition of Ru on itself. The slab was cut from the crystal at rev-vdW-DF2's lattice (a = 2.711, c = 4.276 Å), and is 6.4 Å thick, with its lowest 50% of atoms held. In rev-vdW-DF2's tests of this slab with Cl, CO and an adatom, a finer k-mesh than the energies' moved an energy of adsorption by up to 0.01 eV (0.5%), a wider cell (where the site was the same) by 0.01 eV (0.6%), and more held layers by 0.07 eV (3.3%), where the percentages are of those energies' mean size.", "method": "Plane-wave PAW DFT in our DFT code. rev-vdW-DF2 made the structures and vibrations, from starts that learned potentials proposed, and r²SCAN+rVV10, optB88-vdW and RPBE are single points on those structures. optB88-vdW is close kin to rev-vdW-DF2, so their agreement shows little, and RPBE has no dispersion, so it binds large fragments too weakly. A star marks what is adsorbed. Each fragment is alone in its cell on a clean face, where a film that grows is crowded and rough. Energies are electronic, with no zero-point energy unless they say so. The slab is Ru64, with its lowest 32 atoms held, in a cell of 1.02 nm² by 22.5 Å, with a dipole correction. Its k-mesh is 2×2 shifted for structures and 3×3 shifted for energies, which are extrapolated from a Gaussian smearing of 0.2 eV. Each energy had a search for lower electronic states. rev-vdW-DF2's also tested for a magnet, and the other methods have spin only where it found one. Wavenumbers are with the slab held still, so by the reduced mass the stretch of a bond to one of its atoms is too low, by up to about half where that atom is much the lighter. Reactants and products are each at their lowest found, and apart, from runs that aren't among those timed here. Atoms count as bonded within 1.22 times the sum of their covalent radii plus 0.1 Å, and hollows of different stacking aren't told apart.", "search": "The learned potential PET-MAD began 18 scans and 40 guesses with the bonds half made, and refined the lowest, which it also tried at 24 other places. Another learned potential climbed from 32 copies of the lowest tops. DFT tried 3 of the lowest paths, and a lower one may exist. Moves between sites and conformers are taken to be faster than the step. One calculator jumped between all these structures, which is the likely cause of any warning on its trajectory's energy.", "known_errors": ["Against 15 barriers of small molecules on Ru, Rh, Ir and NiAl, derived from measurements (three are those of functionals that match molecular beams, one of them RPBE), the mean absolute error was 0.41 eV (46% of the mean size) in rev-vdW-DF2, 0.50 (55%) in r²SCAN+rVV10, 0.35 (39%) in optB88-vdW and 0.16 (18%) in RPBE. On average rev-vdW-DF2 put the 7 from the gas 0.56 eV (77%) too low, the 5 splittings on the surface 0.29 eV (31%) too low and the 3 recombinations 0.28 eV (22%) too high. In rev-vdW-DF2, 29 differences between them of over 0.2 eV (0.87 on average) were 58% off, and 86% had the right sign. So rev-vdW-DF2 missed our pass mark (0.2 eV and 25%, with differences under 50% off and 85% right in sign). RPBE met it. Trends between faces are barely tested. No measured case had a halogen, a precursor or a large ligand, or was on Mo or a silicide.", "A random 162 steps were searched again on PET-MAD alone, about three times as hard and from another seed. In rev-vdW-DF2 its top was over 0.1 eV lower (about 14% of a typical barrier) in 24, and that much higher in 11. Only 10 of the lower ones were converged saddles that lead to the products, and those were at most 0.5 eV lower.", "As a test of the program alone, VASP made r²SCAN+rVV10 single points on the same structures for 1099 steps of smaller fragments without spin. Its barriers differed from our DFT code's by a mean 0.004 eV (0.6% of their mean size), and by at most 0.03."], "outcome": "The top is a saddle that was converged on DFT's forces, with a negative curvature along its mode. DFT relaxations from its two sides gave the structures before and after it. Those could stop at 0.05 eV/Å, so either may be a shelf and no true minimum.", "top_above_the_reactants_eV": {"rev-vdW-DF2": 1.91, "r²SCAN+rVV10": 2.03, "optB88-vdW": 1.95, "RPBE": 1.83, "range": "0.20 eV, 10% of their mean size (0.12 eV without RPBE)"}, "reaction_energy_eV": {"rev-vdW-DF2": 0.79, "r²SCAN+rVV10": 0.79, "optB88-vdW": 0.8, "RPBE": 0.68, "range": "0.12 eV, 16% of their mean size (0.01 eV without RPBE)", "signs": "agree"}, "rates": {"about": "By transition-state theory, at kT/h over the highest in free energy of the top and the two sides, with no tunnelling, diffusion or count of equivalent paths. Where two fragments meet, a constant is per site, and is to be multiplied by both coverages. The adsorbate's atoms vibrate harmonically on a rigid slab, with imaginary modes and those under 50 cm⁻¹ raised to that, which understates the entropy of what is loosely bound.", "°C": [200, 300, 400], "forward": {"rev-vdW-DF2_zero_point_change_to_the_top_eV": -0.2, "rev-vdW-DF2_prefactor_over_the_top_at_300_°C_per_s": "8.3e+13", "log10_rate_constant_per_s": {"rev-vdW-DF2": [-4.4, -1.1, 1.2], "r²SCAN+rVV10": [-5.7, -2.2, 0.3], "optB88-vdW": [-4.8, -1.4, 0.9], "RPBE": [-3.5, -0.4, 1.8], "range": [2.2, 1.8, 1.5], "range_without_RPBE": [1.3, 1.1, 0.9]}}, "backward": {"rev-vdW-DF2_zero_point_change_to_the_top_eV": -0.15, "rev-vdW-DF2_prefactor_over_the_top_at_300_°C_per_s": "8.8e+12", "log10_rate_constant_per_s": {"rev-vdW-DF2": [2.6, 4.4, 5.7], "r²SCAN+rVV10": [1.3, 3.3, 4.8], "optB88-vdW": [2.3, 4.2, 5.5], "RPBE": [2.2, 4.1, 5.5], "range": [1.3, 1.1, 0.9], "range_without_RPBE": [1.3, 1.1, 0.9]}}}, "in_rev-vdW-DF2": {"apart": {"CH3NCH*": "C to 2 Ru; N to 2 Ru", "O*": "O to 3 Ru", "CH3NC*": "C to 3 Ru; N to 1 Ru", "OH*": "O to 3 Ru"}, "along_the_path": {"before": {"eV_against_the_top_on_the_structures_mesh": -1.55, "parting_C1–H2_Å": 1.1, "forming_H2–O8_Å": 2.65, "bonded": "C to 2 Ru; N to 2 Ru; O to 3 Ru"}, "top": {"eV_against_the_top_on_the_structures_mesh": 0.0, "parting_C1–H2_Å": 1.45, "forming_H2–O8_Å": 1.26, "bonded": "C to 3 Ru; N to 1 Ru; O to 3 Ru"}, "after": {"eV_against_the_top_on_the_structures_mesh": -0.86, "parting_C1–H2_Å": 3.18, "forming_H2–O8_Å": 0.97, "bonded": "C to 3 Ru; N to 1 Ru; O to 3 Ru"}}, "at_the_top": {"bonds_to_the_slab_Å": {"C1–Ru(s)": [2.04, 2.24, 2.25], "N3–Ru(s)": [2.06], "O8–Ru(s)": [2.05, 2.13, 2.22]}, "own_bonds_Å": {"C1–N3": 1.31, "N3–C4": 1.45, "C4–H5": 1.1, "C4–H6": 1.11, "C4–H7": 1.1, "H2–O8": 1.26}, "bader_charge_e": -1.13, "bader_charges_e": {"C1": 0.08, "H2": 0.41, "N3": -1.12, "C4": 0.35, "H5": 0.04, "H6": 0.03, "H7": 0.04, "O8": -0.94}, "work_function_eV": {"clean": 5.3, "with_it": 4.77}, "d_band_centre_of_the_bonded_atoms_when_clean_eV": -1.46, "largest_move_of_a_slab_atom_Å": 0.11, "wavenumbers_cm-1": "1620i 59 120 137 174 214 234 283 327 416 444 545 888 931 1048 1111 1265 1345 1408 1428 1439 2892 2975 3037", "structure_Å": "C1 0.00 0.00 1.50; H2 -1.40 -0.01 1.86; N3 1.00 -0.65 2.06; C4 0.96 -1.49 3.24; H5 0.62 -0.89 4.10; H6 0.28 -2.34 3.09; H7 1.97 -1.87 3.44; O8 -2.59 -0.04 1.47; Ru(s) 0.06 1.46 0.08; Ru(s) 1.42 -1.00 0.07; Ru(s) -1.35 -1.02 0.03; Ru(s) -4.03 -0.97 0.05; Ru(s) -2.70 1.43 0.05"}}, "run_times": ["a search for a fragment's poses with the learned potential PET-MAD (71 atoms): 328 s on 16 vCPUs (AMD EPYC).", "a search for a step's saddles with the learned potential PET-MAD (72 atoms): 1,436 s on 16 vCPUs (AMD EPYC).", "rev-vdW-DF2 search for a saddle and its ends in our DFT code, with the learned potential PET-MAD choosing the steps, 2 runs (72 atoms): 658 to 1,140 s each on 16 vCPUs (AMD EPYC).", "rev-vdW-DF2 relaxation of a slab in our DFT code (64 atoms): 29 s on 16 vCPUs (AMD EPYC).", "rev-vdW-DF2 single point on a slab in our DFT code, with a search for lower electronic states, 3 runs (64 to 72 atoms): 16 to 343 s each on 16 vCPUs (AMD EPYC).", "r²SCAN+rVV10 single point on a slab in our DFT code, with a search for lower electronic states, 2 runs (64 to 72 atoms): 130 to 232 s each on 16 vCPUs (AMD EPYC).", "optB88-vdW single point on a slab in our DFT code, with a search for lower electronic states, 2 runs (64 to 72 atoms): 32 to 78 s each on 16 vCPUs (AMD EPYC).", "RPBE single point on a slab in our DFT code, with a search for lower electronic states, 2 runs (64 to 72 atoms): 24 to 55 s each on 16 vCPUs (AMD EPYC).", "searches for saddles and their ends with a learned potential, and not DFT (72 atoms): 13 s on one shared H100.", "rev-vdW-DF2 force constants of an adsorbate by finite differences in our DFT code, 2 runs (72 atoms): 362 to 442 s each on 16 vCPUs (AMD EPYC)."]}